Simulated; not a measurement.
{"formula": "Pd6Ag5Bi", "space_group": "Cmmm", "property": "relaxed structure and formation energy", "method": {"name": "r²SCAN", "program": "our DFT code", "known_error": "On alloys and other crystals with few anions or none in our tests, it missed measured formation enthalpies by 0.05 eV per atom and volumes by 1.5% on average. Its competing phases and elements may have used any of our builds. Put on one zero, their energies agreed within 0.13 meV per atom in nine of ten, but about one magnetic run in fifty ended in another state."}, "notes": ["A learned potential took the relaxation's first steps, and DFT finished it. No distortion of lower symmetry was looked for, except any that an order of spins or orbitals brings, so the crystal may be unstable against one.", "The values with spin–orbit coupling rest on a further run, with no atom moved. All the others leave it out. In our tests on six compounds, our DFT code and VASP differed by 0.01 eV per atom on average in the coupling's effect on the formation energy.", "The hull is built from a list of measured and predicted phases of these elements, in the same method. Most of those were relaxed by a learned potential and then loosely by DFT, which in a few left the potential's cell as it was.", "In our tests the cohesive energies of 22 transition metals missed by 0.4 eV per atom on average, and a compound carries its elements' errors in proportion.", "Without spin–orbit coupling, which lowers free atoms of Tl, Pb, Bi and Po, the cohesive energy is too high.", "The states at the Fermi level are averaged over about 0.1 eV.", "A label such as Pd1 counts that element's sites, in the structure's order.", "The formation energy is relative to fcc Pd (ferromagnetic in r²SCAN, unlike the real metal; the moments lower that metal by about 10 meV per Pd atom), fcc Ag and rhombohedral Bi."], "values": {"formation_energy_eV_per_atom": -0.125, "energy_above_hull_meV_per_atom": 13, "cohesive_energy_eV_per_atom": 3.56, "band_gap_eV": 0.0, "states_at_fermi_level_per_eV_per_atom": 0.3, "unenhanced_sommerfeld_coefficient_mJ_per_K2_per_mol_of_atoms": 0.72, "density_g_per_cm3": 11.54, "volume_Å3_per_atom": 16.63, "magnetic_order": "none", "formation_energy_with_spin_orbit_eV_per_atom": -0.107, "band_gap_with_spin_orbit_eV": 0.0, "states_at_fermi_level_with_spin_orbit_per_eV_per_atom": 0.31, "dimensions_of_bonding": 3, "is_polar": false, "nearest_neighbours_Å": {"Pd–Ag": 2.75, "Pd–Bi": 2.8}, "neighbours": {"Pd1": "2 Bi at 2.80 Å, 6 Ag (2 at 2.82, 2 at 2.83 and 2 at 2.88 Å) and 4 Pd at 2.99 Å [cuboctahedron]", "Pd2": "7 Ag at 2.75 to 2.83 Å, 1 Bi at 2.80 Å and 4 Pd (2 at 2.99 and 2 at 3.04 Å) [cuboctahedron]", "Ag1": "8 Pd (4 at 2.78 and 4 at 2.83 Å) and 4 Ag at 3.01 Å [cuboctahedron]", "Ag2": "8 Pd (6 at 2.80 and 2 at 2.82 Å) and 4 Ag (2 at 3.00 and 2 at 3.01 Å) [cuboctahedron]", "Ag3": "8 Pd (2 at 2.75, 4 at 2.83 and 2 at 2.88 Å), 2 Ag at 2.85 Å and 2 Bi at 3.09 Å [cuboctahedron]", "Bi": "8 Pd at 2.80 Å and 4 Ag at 3.09 Å [cuboctahedron]"}, "lowest_mixture_of_other_formulas": [{"formula": "Pd5Ag2Bi", "space_group": "I4/mmm", "share_of_atoms": 0.667, "formation_energy_eV_per_atom": -0.169, "structure_is_from": "Alexandria"}, {"formula": "PdAg3", "space_group": "P4/mmm", "share_of_atoms": 0.333, "formation_energy_eV_per_atom": -0.075, "structure_is_by_analogy": true}], "energy_above_that_mixture_meV_per_atom": 13}, "structure": {"cell": {"a": 4.268, "b": 12.724, "c": 7.35}, "sites": [["Pd", "4k", 0, 0, 0.2527], ["Pd", "8n", 0, 0.3349, 0.2471], ["Ag", "2b", 0.5, 0, 0], ["Ag", "4i", 0, 0.1671, 0], ["Ag", "4j", 0, 0.1757, 0.5], ["Bi", "2c", 0.5, 0, 0.5]], "relaxed_in": "r²SCAN", "before_relaxation": {"source": "a calculated one from the Alexandria database", "space_group": "Cmmm", "cell": {"a": 4.305, "b": 12.855, "c": 7.439}, "sites": [["Pd", "4k", 0, 0, 0.2533], ["Pd", "8n", 0, 0.3349, 0.2475], ["Ag", "2b", 0.5, 0, 0], ["Ag", "4i", 0, 0.1668, 0], ["Ag", "4j", 0, 0.1754, 0.5], ["Bi", "2c", 0.5, 0, 0.5]]}}, "notes_on_the_results": {"notes": ["Another structure of this formula, one from Alexandria in space group Immm, lies 6 meV per atom below the crystal. That structure has a formation energy of −0.130 eV per atom and 16.7 Å³ per atom, and is listed with 12 atoms in its primitive cell. On its own mesh of k-points, that structure's gap is zero in r²SCAN.", "No lower state came from starting with parallel spins."]}, "run_times": {"relaxation_and_ground_state": ["The learned potential PET-MAD, first guess at the structure, which DFT may not use (12 atoms): 10 s on 4 vCPUs (AMD EPYC).", "Our DFT code, r²SCAN single point, 5 runs (12 atoms): from 18 s (162 k-points, light settings) to 63 s (432 k-points) on 4 vCPUs (Intel Xeon), summing to 3.2 min.", "Our DFT code, r²SCAN relaxation (12 atoms, 192 k-points, 6 steps): 12 s on 16 vCPUs (Intel Xeon).", "Our DFT code, r²SCAN single point with band energies (12 atoms, 216 k-points, bands at 208 k-points): 28 s on 16 vCPUs (Intel Xeon).", "Our DFT code, r²SCAN single point with density of states (12 atoms, 96 k-points, 768-point k-mesh for the density of states): 19 s on 16 vCPUs (Intel Xeon).", "Our DFT code, r²SCAN+SOC single point with density of states (12 atoms, 96 k-points, 768-point k-mesh for the density of states): 75 s on 16 vCPUs (Intel Xeon).", "Together these used 49 vCPU-minutes."]}}